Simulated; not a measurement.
{"formula": "LaSeCl", "space_group": "Pnma", "property": "relaxed structure and formation energy", "method": {"name": "r²SCAN+rVV10", "program": "dft", "known_error": "On compounds with a large volume per atom in our tests, it missed measured formation enthalpies by 0.06 eV per atom and volumes by 1.7% on average. Its competing phases and elements may have used any of our builds. Put on one zero, their energies agreed within 0.13 meV per atom in nine of ten, but about one magnetic run in fifty ended in another state."}, "notes": ["A learned potential took the relaxation's first steps, and DFT finished it. No distortion of lower symmetry was looked for, except any that an order of spins or orbitals brings, so the crystal may be unstable against one.", "The hull is built from a list of measured and predicted phases of these elements, in the same method. Most of those were relaxed by a learned potential and then loosely by DFT, which in a few left the potential's cell as it was.", "The formation energy is relative to double hcp La, trigonal Se and Cl₂ molecules.", "The gap in r²SCAN+rVV10 is typically 20 to 30% too narrow, by our tests."], "values": {"formation_energy_eV_per_atom": -2.611, "energy_above_hull_meV_per_atom": 0, "cohesive_energy_eV_per_atom": 5.36, "band_gap_eV": 1.65, "gap_is_direct": true, "least_direct_gap_eV": 1.65, "density_g_per_cm3": 5.59, "volume_Å3_per_atom": 25.07, "magnetic_order": "none", "dimensions_of_bonding": 3, "is_polar": false, "nearest_neighbours_Å": {"La–Cl": 2.93, "La–Se": 3.08}, "neighbours": {"La": "4 Cl (1 at 2.93, 2 at 2.94 and 1 at 3.06 Å) and 5 Se (2 at 3.08, 1 at 3.15 and 2 at 3.27 Å)", "Se": "5 La (2 at 3.08, 1 at 3.15 and 2 at 3.27 Å)", "Cl": "4 La (1 at 2.93, 2 at 2.94 and 1 at 3.06 Å)"}, "lowest_mixture_of_other_formulas": [{"formula": "La2Se3", "space_group": "Pnma", "share_of_atoms": 0.556, "formation_energy_eV_per_atom": -2.356, "structure_is_by_analogy": true}, {"formula": "LaCl3", "space_group": "P6_3/m", "share_of_atoms": 0.444, "formation_energy_eV_per_atom": -2.871, "structure_is_from": "the Materials Project"}], "energy_above_that_mixture_meV_per_atom": -26}, "structure": {"cell": {"a": 7.606, "b": 4.347, "c": 9.101}, "sites": [["La", "4c", 0.2416, 0.25, 0.1312], ["Se", "4c", 0.0411, 0.25, 0.8282], ["Cl", "4c", 0.1345, 0.25, 0.44]], "relaxed_in": "r²SCAN+rVV10", "before_relaxation": {"source": "a calculated one from the Materials Project", "space_group": "Pnma", "cell": {"a": 7.643, "b": 4.363, "c": 9.143}, "sites": [["La", "4c", 0.2413, 0.25, 0.1314], ["Se", "4c", 0.041, 0.25, 0.8283], ["Cl", "4c", 0.1349, 0.25, 0.4402]]}}, "notes_on_the_results": {"notes": ["Through its 5 Se and 4 Cl, La shares faces with 4 La, edges with 8 La, and corners with 4 La.", "Another structure of this formula, one built by analogy with a form of LaTeCl, in space group P4/nmm, lies 21 meV per atom above the crystal.", "The relaxed crystal is itself among the listed phases, one from the Materials Project, and the Materials Project or the COD lists a sample in its space group.", "No moments survive from a start with parallel spins.", "The band gap is direct, at Γ."]}, "run_times": {"relaxation_and_ground_state": ["r²SCAN+rVV10 single point, 2 runs (12 atoms): 15 s (36 k-points, spin-polarised) and 17 s (120 k-points) on 4 vCPUs (AMD EPYC).", "r²SCAN+rVV10 relaxation (12 atoms, 36 k-points, 4 steps): 15 s on 4 vCPUs (AMD EPYC).", "r²SCAN+rVV10 single point with band energies (12 atoms, 36 k-points, bands at 67 k-points): 9 s on 16 vCPUs (AMD EPYC).", "r²SCAN+rVV10 single point with band energies (12 atoms, 36 k-points, bands at 4 k-points): 11 s on 4 vCPUs (AMD EPYC).", "Together these used 6.3 vCPU-minutes."]}}